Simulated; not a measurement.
{"formula": "CoRu7", "space_group": "P-6m2", "property": "lattice thermal conductivity", "of": {"temperature_K": 300}, "method": {"name": "the phonons' Boltzmann equation with three-phonon, four-phonon and isotope scattering but none by electrons or spins, and wave-like tunnelling between branches, on forces from r²SCAN", "program": "The DFT code, phono3py 4.13 and FourPhonon 1.3, with our own scripts for the force constants", "known_error": "In our test on six metals, against the lattice's part in published calculations that have the electrons' scattering, three came within 15% and three were about 2 to 4 times too high, and four carbides and nitrides that we checked for their high values were 4 to 9 times too high."}, "notes": ["The conductivity is the ordered model's. Scattering by disorder is left out, so the disordered alloy's may be several times lower, above all where it mixes unlike masses.", "The conductivity is a mean over directions, for the perfect lattice as it is at 0 K, whether or not that survives to this temperature.", "The force constants were fitted to the forces in 54 randomly displaced supercells, without the long-range forces of Born charges, which need a gap.", "In r²SCAN the crystal has no gap, or one of under 0.1 eV. Heat that electrons carry, which is most of a good metal's, is left out, and so is their scattering of phonons. In our test, InAs, InSb and black phosphorus, whose calculated gaps are under 0.1 eV, came within 13% of their measured conductivities. Cu, TiC and θ-TaN came within 15% of the lattice's part in published calculations that have that scattering, but W was 4 times as high. Al was about 2 to 3.5 times as high as published even without it. TiN, HfN, TaC and NbC, which were checked for their high values, were 4 to 9 times as high as published lattice parts.", "The strongest bonds set the cubic forces' share, which says little of a loosely held atom.", "The carriers' medians are weighted by the heat that each mode carries, and that of the free path needn't be the product of the other two. These medians follow whichever modes still carry the heat, so more scattering can raise them.", "Branches are counted from the lowest at each wavevector.", "The phonons' mesh has 1,573 wavevectors, and a listed mode's share of the heat is that of all its equivalent wavevectors together. The modes nearest Γ also stand for the longer waves that the mesh misses, so their shares, and those of the lowest frequencies, depend on the mesh.", "Tunnelling between branches is in the conductivity, and is left out of the shares of the heat and of the medians. Tunnelling isn't calculated again for any figure in grains, with one isotope or without four-phonon scattering.", "The grains' walls are taken to scatter every phonon.", "The heat capacity and the diffusivity too are the vibrations' alone.", "The supercells' electrons are smeared by 0.2 eV, which weakens any anomaly that comes from the Fermi surface.", "Wavevectors q are in the reciprocal axes of the conventional cell.", "The remaining notes are on the crystal's structure and ground state.", "r²SCAN puts the magnetic metals Cr, Fe and Co too low in energy beside many of their compounds, so one that has been made can seem unstable, most of all where that element is among its competing phases.", "r²SCAN can give a metal moments that are too large, or that the real one lacks, and can choose the wrong order."], "caution": "Some of these results are doubtful; see the notes after them.", "structure": {"cell": {"a": 5.368, "c": 4.224}, "sites": [["Co", "1a", 0, 0, 0], ["Ru", "1d", "1/3", "2/3", 0.5], ["Ru", "3j", 0.5001, 0.4999, 0], ["Ru", "3k", 0.838, 0.162, 0.5]], "relaxed_in": "r²SCAN", "starting_structure": "an ordered model of a disordered alloy, made by putting other elements into a structure from the Materials Project or the Crystallography Open Database and relaxing it with the learned potential PET-OMat"}, "values": {"conductivity_W_per_m_K": 20, "conductivity_by_axis_W_per_m_K": {"a": 17, "b": 17, "c": 25}, "isotopically_pure_conductivity_W_per_m_K": 26, "conductivity_in_100_nm_grains_W_per_m_K": 15, "lattice_thermal_diffusivity_mm2_per_s": 6.9, "isochoric_heat_capacity_MJ_per_m3_K": 2.92, "heat_carriers": {"median_free_path_nm": 25, "median_speed_km_per_s": 2.3, "median_lifetime_ps": 13, "percent_of_heat_capacity_that_carries_half_the_heat": 7.1}, "frequency_below_which_heat_is_carried_cm-1": {"50%": 148, "90%": 206}, "percent_of_heat_by_frequency_cm-1": {"0 to 50": 10, "50 to 75": 7, "75 to 100": 10, "100 to 125": 12, "125 to 150": 13, "150 to 175": 19, "175 to 200": 17, "200 to 225": 10, "over 225": 3}, "percent_of_heat_by_branch": {"1": 12, "2": 13, "3": 18, "4": 6, "5": 4, "6": 4, "7 to 24": 43}, "modes_that_carry_the_most_heat": [{"branch": 3, "at": "q = (1/11, 0, 0)", "equivalent_wavevectors": 6, "frequency_cm-1": 43, "speed_km_per_s": 6.6, "lifetime_ps": 43, "percent_of_heat": 2.5}, {"branch": 3, "at": "q = (1/11, 0, 1/13)", "equivalent_wavevectors": 12, "frequency_cm-1": 59, "speed_km_per_s": 6.5, "lifetime_ps": 24, "percent_of_heat": 2.3}, {"branch": 3, "at": "q = (2/11, 1/11, 1/13)", "equivalent_wavevectors": 24, "frequency_cm-1": 115, "speed_km_per_s": 5.5, "lifetime_ps": 13, "percent_of_heat": 1.3}, {"branch": 2, "at": "q = (1/11, 0, 1/13)", "equivalent_wavevectors": 12, "frequency_cm-1": 34, "speed_km_per_s": 3.8, "lifetime_ps": 34, "percent_of_heat": 1.2}, {"branch": 3, "at": "q = (0, 0, 1/13)", "equivalent_wavevectors": 2, "frequency_cm-1": 43, "speed_km_per_s": 7.0, "lifetime_ps": 50, "percent_of_heat": 1.1}, {"branch": 3, "at": "q = (2/11, 1/11, 2/13)", "equivalent_wavevectors": 24, "frequency_cm-1": 131, "speed_km_per_s": 4.8, "lifetime_ps": 13, "percent_of_heat": 1.0}, {"branch": 3, "at": "q = (1/11, 1/11, 1/13)", "equivalent_wavevectors": 12, "frequency_cm-1": 83, "speed_km_per_s": 6.2, "lifetime_ps": 14, "percent_of_heat": 1.0}, {"branch": 3, "at": "q = (1/11, 0, 2/13)", "equivalent_wavevectors": 12, "frequency_cm-1": 92, "speed_km_per_s": 6.3, "lifetime_ps": 14, "percent_of_heat": 1.0}], "heat_capacity_weighted_anharmonic_linewidth_percent_of_frequency": 0.29, "cubic_forces_at_classical_thermal_displacements_percent_of_harmonic": 13, "four_phonon_percent_of_heat_carrying_phonons_scattering": 13, "tunnelling_percent_of_conductivity": 1}, "ground_state": {"method": "r²SCAN", "program": "dft", "energy_above_hull_meV_per_atom": 77, "magnetic_order": "antiferromagnetic"}, "notes_on_the_results": {"notes": ["The forces are those of the antiferromagnetic state that was calculated, at 0 K. Its spins then have less symmetry than the crystal, so the fit averages the force constants over their domains, and misses the harmonic forces by 2.4%. Heat that the spins carry is left out, and so is their scattering of phonons. That scattering would lower the lattice's part, above all where the spins are disordered.", "The conductivity would be 19% higher without four-phonon scattering, and 3% lower in the relaxation-time approximation.", "Our own correction for the longest sound waves, which phono3py's mesh samples poorly, gives 4% of the conductivity.", "A separate calculation of its harmonic spectrum, by frozen waves, found no imaginary mode at its own wavevectors.", "The remaining notes are on the crystal's structure and ground state.", "A non-collinear magnetic order, of which none was calculated, is likely to be lower."]}, "run_times": {"this_property": ["Drawing of randomly displaced supercells: 2 s on 4 vCPUs (AMD EPYC).", "r²SCAN single point, 58 runs (spin-polarised): from 1.9 min (48 atoms, 36 k-points) to 6.1 min (80 atoms, 48 k-points) on 16 vCPUs, summing to 3.7 h.", "phono3py and FourPhonon, phonon Boltzmann transport with three-phonon scattering and randomly sampled four-phonon processes, after a fit of force constants to given forces (8 atoms, 1,573 three-phonon q-points): 4.5 min on 16 vCPUs (AMD EPYC).", "Together these used 60 vCPU-hours."]}}